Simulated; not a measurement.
{"material": "Mg₅Ga₂ on 3C-SiC(001)", "family": "contacts to silicon carbide", "design": {"semiconductor": "3C-SiC", "face": "(001)", "contact": "Mg5Ga2"}, "name": "Mg₅Ga₂ on 3C-SiC(001)", "semiconductor": "3C-SiC", "semiconductor_face": "(001)", "contact": "Mg5Ga2", "contact_structure": "relaxed from COD 1522852", "contact_space_group": "Ibam", "spin": "none, so any magnetic order is left out", "terminating_element": null, "segregated_element": null, "method": "Periodic cells of alternating semiconductor and contact, each with two interfaces and its own orientation of the contact, which takes the strain. The learned potential PET-MAD chose each cell's endings and arrangement. Our DFT code then relaxed all but the semiconductor's middle in r²SCAN (with that build's own PAW datasets, at 480 eV). That build's own runs of the bulk crystals set its energies and levels against tables of the crystals' lattices, energies of formation and HSE06 band edges. Those tables and the comparison with measurements were made beforehand, with older builds of our DFT code. The potential searched the cell twice, on slabs with 6 and with 12 Å of the contact, and the first structure was kept unless the second was over 0.02 J/m² lower by that potential. A barrier joins r²SCAN's Fermi level to the bulk's HSE06 band edges through the electrostatic potential in that middle, with spin–orbit coupling in the valence edge. It and the interface energy are means of the cell's two interfaces. The interface energy is against the bulk semiconductor and the strained contact, whose strain energy is the learned potential's, at the chemical potentials given, which are in the middle of any range that is left free, and against the pure element for any added atoms. That with no reservoir has each cell at the potentials that favour it least, of those that the two crystals allow. A relaxation has settled once its forces are under 0.12 eV/Å and the next step promises under 0.03 eV, or once they are under 0.35 eV/Å and two steps have gained under 0.03 eV.", "check_against_measurements": {"summary": "This method failed its comparison with measurements on such contacts. Against 8 published barriers of cleanly laid or reacted contacts on bare 6H-SiC, it was 0.39 eV off (root mean square), and 0.18 eV too high on average. Seven more, on oxygen-covered 3C-SiC, were 0.71 eV too low. Over all 15, the difference between two contacts was 0.51 eV off, which is worse than the 0.41 eV of predicting none, and had the right sign in only 12 of 23 pairs that differ by 0.2 eV or more. Most compounds, and interface energies, are unchecked. The calculated gaps are 0.11 to 0.14 eV under the measured ones in Hara's thesis (Kyoto University). So these values are this method's, and aren't known to be a real contact's.", "properties": {}}, "notes": ["with one cell, the barrier is that of the arrangement found, and another search could give a different one", "every interface is clean and at 0 K; the search lets the outer 3 to 4 Å of each crystal mix, which for a reactive metal can take up most or all of the contact, as that may be only 11 Å thick", "the search is short and can miss the lowest arrangement, and the barriers have no image lowering or band bending", "the k-mesh is shifted to leave out the zone's centre, so states at a band's very edge aren't sampled; a negative barrier means that the Fermi level lies in the band, and its size is rough", "VASP supplied the band edges' small steps from the k-mesh to the true extrema, and the spin–orbit shift"], "electron_barrier_eV": 0.78, "hole_barrier_eV": 1.44, "hse06_band_gap_eV": 2.22, "interface_energy_J_per_m2": 1.88, "interface_energy_with_no_reservoir_J_per_m2": 2.15, "values_are": "means over the cells", "cells_without_a_result": 0, "barrier_standard_error_eV": 0.27, "barrier_standard_error_is": "from the 0.27 eV by which such a contact's cells usually scatter", "chemical_potentials_against_the_elements_eV": {"Si": -0.36, "C": -0.36, "Mg": -0.1, "Ga": -0.25}, "cells": [{"contact_face": "(130)", "contact_strains_percent": [2.8, -0.9], "area_angstrom2": 75.8, "formula": "C72Ga15Mg38Si79", "electron_barrier_eV": 0.78, "hole_barrier_eV": 1.44, "interface_energy_J_per_m2": 1.88, "k_mesh": [4, 2, 1], "largest_force_eV_per_angstrom": 0.083, "relaxation_settled": true, "thickest_mixed_layer_angstrom": 0.0, "contact_atoms": 53, "contact_atoms_over_3.6_angstrom_from_the_semiconductors": 37, "structure_from_the_learned_potential": {"lattice_angstrom": [[-6.157, -0.0, 0.0], [-3.079, -12.314, 0.0], [-0.092, 1.279, 36.087]], "species": ["Ga", "Mg", "Ga", "Mg", "Mg", "Mg", "Mg", "Mg", "Ga", "Mg", "Mg", "Ga", "Si", "Si", "Si", "Si", "Si", "Si", "Si", "Si", "C", "C", "C", "C", "C", "C", "C", "C", "Si", "Si", "Si", "Si", "Si", "Si", "Si", "Si", "C", "C", "C", "C", "C", "C", "C", "C", "Si", "Si", "Si", "Si", "Si", "Si", "Si", "Si", "C", "C", "C", "C", "C", "C", "C", "C", "Si", "Si", "Si", "Si", "Si", "Si", "Si", "Si", "C", "C", "C", "C", "C", "C", "C", "C", "Si", "Si", "Si", "Si", "Si", "Si", "Si", "Si", "C", "C", "C", "C", "C", "C", "C", "C", "Si", "Si", "Si", "Si", "Si", "Si", "Si", "Si", "C", "C", "C", "C", "C", "C", "C", "C", "Si", "Si", "Si", "Si", "Si", "Si", "Si", "Si", "C", "C", "C", "C", "C", "C", "C", "C", "Si", "Si", "Si", "Si", "Si", "Si", "Si", "Si", "C", "C", "C", "C", "C", "C", "C", "C", "Si", "Si", "Si", "Si", "Si", "Si", "Si", "Si", "C", "C", "C", "C", "C", "C", "C", "C", "Si", "Si", "Si", "Si", "Si", "Si", "Si", "Mg", "Mg", "Mg", "Ga", "Mg", "Mg", "Ga", "Mg", "Mg", "Mg", "Ga", "Mg", "Mg", "Mg", "Ga", "Mg", "Mg", "Ga", "Mg", "Mg", "Ga", "Mg", "Mg", "Ga", "Mg", "Mg", "Mg", "Mg", "Ga", "Mg", "Mg", "Ga", "Mg", "Mg", "Ga", "Mg", "Mg", "Ga", "Mg", "Mg", "Mg"], "cartesian_positions_angstrom": [[-6.062, -10.175, -14.922], [-6.014, -2.982, -14.771], [-5.965, -5.76, -14.41], [-4.477, -7.964, -14.152], [-7.598, -7.859, -14.053], [-3.241, -5.148, -13.065], [-3.031, -1.989, -12.682], [-3.079, -10.646, -12.722], [-6.13, -1.387, -12.368], [-6.158, -10.82, -12.32], [-6.215, -4.337, -12.19], [-3.054, -7.739, -11.969], [-4.448, -1.519, -10.366], [-1.704, -1.523, -10.36], [-4.896, -7.702, -10.348], [-4.316, -4.633, -10.347], [-1.872, -4.633, -10.339], [-7.411, -7.704, -10.336], [-7.975, -10.756, -10.321], [-4.339, -10.755, -10.32], [-4.609, -3.065, -9.284], [-1.557, -3.067, -9.278], [-1.537, 0.003, -9.269], [-4.616, 0.003, -9.269], [-4.627, -6.162, -9.258], [-7.694, -6.162, -9.256], [-4.626, -9.225, -9.241], [-7.683, -9.228, -9.237], [-6.16, -3.078, -8.21], [-6.156, -12.295, -8.177], [-3.081, -6.183, -8.176], [-6.155, -0.017, -8.172], [-6.159, -6.127, -8.172], [-3.077, -9.209, -8.166], [-3.082, -3.064, -8.16], [-6.154, -9.253, -8.153], [-3.078, -10.776, -7.093], [-3.082, -4.62, -7.094], [-6.158, -4.597, -7.09], [-6.158, -1.551, -7.091], [-6.158, -7.687, -7.087], [-3.08, -1.523, -7.083], [-6.156, -10.78, -7.067], [-3.08, -7.693, -7.061], [-1.541, -4.613, -5.996], [-4.619, -4.613, -5.995], [-4.62, -1.539, -5.991], [-1.539, -1.539, -5.992], [-7.7, -10.776, -5.987], [-4.613, -10.776, -5.988], [-4.622, -7.692, -5.986], [-7.693, -7.692, -5.986], [-7.696, -9.234, -4.901], [-1.538, -6.151, -4.902], [-1.541, -3.077, -4.903], [-4.618, -9.235, -4.9], [-4.62, -6.152, -4.901], [-4.617, -3.077, -4.902], [-4.621, -0.001, -4.901], [-1.537, -0.001, -4.901], [-6.157, -12.314, -3.81], [-6.157, -9.236, -3.81], [-6.157, -6.157, -3.81], [-3.079, -12.314, -3.81], [-3.079, -9.236, -3.81], [-3.079, -6.157, -3.81], [-3.079, -3.079, -3.81], [-6.157, -3.079, -3.81], [-6.157, -10.775, -2.721], [-6.157, -7.696, -2.721], [-6.157, -4.618, -2.721], [-3.079, -10.775, -2.721], [-3.079, -7.696, -2.721], [-3.079, -4.618, -2.721], [-3.079, -1.539, -2.721], [-6.157, -1.539, -2.721], [-1.539, -1.539, -1.633], [-4.618, -10.775, -1.633], [-4.618, -7.696, -1.633], [-4.618, -1.539, -1.633], [-7.696, -10.775, -1.633], [-7.696, -7.696, -1.633], [-1.539, -4.618, -1.633], [-4.618, -4.618, -1.633], [-1.539, -0.0, -0.544], [-4.618, -9.236, -0.544], [-4.618, -6.157, -0.544], [-4.618, -0.0, -0.544], [-7.696, -9.236, -0.544], [-1.539, -6.157, -0.544], [-1.539, -3.079, -0.544], [-4.618, -3.079, -0.544], [-6.157, -3.079, 0.544], [-3.079, -12.314, 0.544], [-3.079, -9.236, 0.544], [-3.079, -3.079, 0.544], [-6.157, -12.314, 0.544], [-6.157, -9.236, 0.544], [-6.157, -6.157, 0.544], [-3.079, -6.157, 0.544], [-6.157, -1.539, 1.633], [-3.079, -10.775, 1.633], [-3.079, -7.696, 1.633], [-3.079, -1.539, 1.633], [-6.157, -10.775, 1.633], [-6.157, -7.696, 1.633], [-6.157, -4.618, 1.633], [-3.079, -4.618, 1.633], [-4.618, -4.618, 2.721], [-4.618, -1.539, 2.721], [-7.696, -10.775, 2.721], [-1.539, -4.618, 2.721], [-1.539, -1.539, 2.721], [-4.618, -10.775, 2.721], [-4.618, -7.696, 2.721], [-7.696, -7.696, 2.721], [-4.618, -3.079, 3.81], [-7.696, -12.314, 3.81], [-7.696, -9.236, 3.81], [-1.539, -3.079, 3.81], [-4.618, -12.314, 3.81], [-4.618, -9.236, 3.81], [-4.618, -6.157, 3.81], [-1.539, -6.157, 3.81], [-3.078, -6.171, 4.898], [-3.078, -3.083, 4.895], [-6.157, -12.312, 4.9], [-6.157, -6.174, 4.902], [-6.157, -3.083, 4.893], [-3.078, -12.311, 4.9], [-3.078, -9.227, 4.911], [-6.157, -9.224, 4.905], [-6.157, -10.772, 5.978], [-3.078, -10.782, 5.984], [-3.08, -4.626, 5.978], [-6.158, -4.625, 5.977], [-3.079, -7.679, 6.008], [-6.157, -1.549, 5.994], [-3.078, -1.548, 5.997], [-6.157, -7.69, 6.018], [-1.54, -4.638, 7.056], [-4.619, -4.638, 7.056], [-4.628, -10.728, 7.074], [-7.685, -10.728, 7.075], [-1.536, -1.561, 7.079], [-4.619, -1.561, 7.079], [-7.698, -7.714, 7.132], [-4.615, -7.713, 7.133], [-1.545, -0.008, 8.144], [-4.611, -0.009, 8.145], [-7.718, -9.236, 8.158], [-4.593, -9.236, 8.157], [-1.538, -3.102, 8.162], [-4.62, -3.102, 8.164], [-1.541, -6.14, 8.206], [-4.618, -6.14, 8.208], [-3.078, -9.442, 9.14], [-6.157, -12.29, 9.183], [-3.078, -12.103, 9.205], [-6.16, -3.374, 9.253], [-3.079, -3.353, 9.249], [-6.159, -5.865, 9.278], [-3.079, -5.892, 9.306], [-6.155, -9.178, 9.61], [-1.484, -1.562, 10.881], [-4.666, -1.567, 10.887], [-6.151, -11.47, 11.374], [-3.061, -10.737, 11.407], [-3.075, -7.647, 11.412], [-6.139, -6.886, 11.641], [-1.505, -4.555, 11.946], [-4.567, -4.582, 11.965], [-6.14, -9.339, 12.916], [-6.144, -2.162, 13.138], [-4.596, -12.066, 13.538], [-7.694, -12.071, 13.544], [-3.056, -2.378, 13.714], [-3.063, -9.533, 13.846], [-4.597, -7.158, 14.294], [-7.687, -7.152, 14.283], [-3.064, -4.9, 14.646], [-6.137, -4.215, 14.797], [-6.154, -1.119, 15.739], [-3.062, -0.387, 15.861], [-4.614, -10.363, 16.035], [-7.675, -10.369, 16.042], [-6.144, -7.961, 16.636], [-3.063, -2.956, 16.749], [-1.528, -5.57, 17.021], [-4.602, -5.576, 17.024], [-3.066, -8.166, 17.376], [-6.15, -3.169, 17.464], [-1.538, -0.777, 18.453], [-4.594, -0.77, 18.437], [-3.07, -10.788, 18.541], [-6.13, -9.996, 18.68], [-6.162, -6.776, 19.365], [-3.048, -6.183, 19.406], [-1.557, -3.814, 19.675], [-4.526, -3.803, 19.612], [-3.067, -1.543, 20.804], [-2.987, -8.761, 20.344], [-7.678, -11.308, 21.193], [-4.605, -11.309, 21.208]]}, "structure_relaxed_in_r2scan": {"lattice_angstrom": [[-6.157, 0.0, 0.0], [-3.079, -12.314, 0.0], [-0.087, 1.332, 35.983]], "species": ["Ga", "Mg", "Ga", "Mg", "Mg", "Mg", "Mg", "Mg", "Ga", "Mg", "Mg", "Ga", "Si", "Si", "Si", "Si", "Si", "Si", "Si", "Si", "C", "C", "C", "C", "C", "C", "C", "C", "Si", "Si", "Si", "Si", "Si", "Si", "Si", "Si", "C", "C", "C", "C", "C", "C", "C", "C", "Si", "Si", "Si", "Si", "Si", "Si", "Si", "Si", "C", "C", "C", "C", "C", "C", "C", "C", "Si", "Si", "Si", "Si", "Si", "Si", "Si", "Si", "C", "C", "C", "C", "C", "C", "C", "C", "Si", "Si", "Si", "Si", "Si", "Si", "Si", "Si", "C", "C", "C", "C", "C", "C", "C", "C", "Si", "Si", "Si", "Si", "Si", "Si", "Si", "Si", "C", "C", "C", "C", "C", "C", "C", "C", "Si", "Si", "Si", "Si", "Si", "Si", "Si", "Si", "C", "C", "C", "C", "C", "C", "C", "C", "Si", "Si", "Si", "Si", "Si", "Si", "Si", "Si", "C", "C", "C", "C", "C", "C", "C", "C", "Si", "Si", "Si", "Si", "Si", "Si", "Si", "Si", "C", "C", "C", "C", "C", "C", "C", "C", "Si", "Si", "Si", "Si", "Si", "Si", "Si", "Mg", "Mg", "Mg", "Ga", "Mg", "Mg", "Ga", "Mg", "Mg", "Mg", "Ga", "Mg", "Mg", "Mg", "Ga", "Mg", "Mg", "Ga", "Mg", "Mg", "Ga", "Mg", "Mg", "Ga", "Mg", "Mg", "Mg", "Mg", "Ga", "Mg", "Mg", "Ga", "Mg", "Mg", "Ga", "Mg", "Mg", "Ga", "Mg", "Mg", "Mg"], "cartesian_positions_angstrom": [[-6.072, -10.203, -14.931], [-6.005, -3.046, -14.735], [-6.004, -5.816, -14.422], [-4.498, -8.005, -14.12], [-7.615, -7.91, -14.011], [-3.203, -5.133, -13.032], [-3.041, -1.972, -12.632], [-3.072, -10.651, -12.662], [-6.134, -1.498, -12.365], [-6.149, -10.787, -12.332], [-6.207, -4.426, -12.185], [-3.074, -7.751, -11.953], [-4.505, -1.524, -10.373], [-1.645, -1.529, -10.367], [-4.888, -7.706, -10.335], [-4.338, -4.629, -10.351], [-1.845, -4.628, -10.346], [-7.419, -7.705, -10.337], [-7.927, -10.753, -10.332], [-4.382, -10.754, -10.331], [-4.608, -3.06, -9.285], [-1.556, -3.062, -9.28], [-1.533, -0.004, -9.28], [-4.617, -0.003, -9.28], [-4.62, -6.166, -9.26], [-7.699, -6.166, -9.261], [-4.621, -9.229, -9.24], [-7.688, -9.228, -9.241], [-6.159, -3.08, -8.207], [-6.155, -12.3, -8.182], [-3.081, -6.19, -8.177], [-6.154, -0.022, -8.172], [-6.159, -6.128, -8.178], [-3.076, -9.208, -8.166], [-3.082, -3.058, -8.162], [-6.155, -9.257, -8.156], [-3.077, -10.779, -7.096], [-3.08, -4.62, -7.099], [-6.158, -4.601, -7.089], [-6.157, -1.552, -7.088], [-6.158, -7.69, -7.089], [-3.079, -1.523, -7.08], [-6.155, -10.784, -7.072], [-3.079, -7.697, -7.058], [-1.541, -4.614, -5.997], [-4.617, -4.614, -5.997], [-4.619, -1.538, -5.99], [-1.538, -1.539, -5.99], [-7.7, -10.778, -5.99], [-4.612, -10.778, -5.99], [-4.624, -7.694, -5.987], [-7.691, -7.694, -5.987], [-7.695, -9.237, -4.901], [-1.538, -6.152, -4.902], [-1.541, -3.078, -4.903], [-4.619, -9.237, -4.902], [-4.62, -6.152, -4.902], [-4.616, -3.078, -4.903], [-4.621, -0.001, -4.9], [-1.536, -0.001, -4.9], [-6.157, -12.314, -3.81], [-6.157, -9.236, -3.81], [-6.157, -6.157, -3.81], [-3.079, -12.314, -3.81], [-3.079, -9.236, -3.81], [-3.079, -6.157, -3.81], [-3.079, -3.079, -3.81], [-6.157, -3.079, -3.81], [-6.157, -10.775, -2.721], [-6.157, -7.696, -2.721], [-6.157, -4.618, -2.721], [-3.079, -10.775, -2.721], [-3.079, -7.696, -2.721], [-3.079, -4.618, -2.721], [-3.079, -1.539, -2.721], [-6.157, -1.539, -2.721], [-1.539, -1.539, -1.633], [-4.618, -10.775, -1.633], [-4.618, -7.696, -1.633], [-4.618, -1.539, -1.633], [-7.696, -10.775, -1.633], [-7.696, -7.696, -1.633], [-1.539, -4.618, -1.633], [-4.618, -4.618, -1.633], [-1.539, 0.0, -0.544], [-4.618, -9.236, -0.544], [-4.618, -6.157, -0.544], [-4.618, 0.0, -0.544], [-7.696, -9.236, -0.544], [-1.539, -6.157, -0.544], [-1.539, -3.079, -0.544], [-4.618, -3.079, -0.544], [-6.157, -3.079, 0.544], [-3.079, -12.314, 0.544], [-3.079, -9.236, 0.544], [-3.079, -3.079, 0.544], [-6.157, -12.314, 0.544], [-6.157, -9.236, 0.544], [-6.157, -6.157, 0.544], [-3.079, -6.157, 0.544], [-6.157, -1.539, 1.633], [-3.079, -10.775, 1.633], [-3.079, -7.696, 1.633], [-3.079, -1.539, 1.633], [-6.157, -10.775, 1.633], [-6.157, -7.696, 1.633], [-6.157, -4.618, 1.633], [-3.079, -4.618, 1.633], [-4.618, -4.618, 2.721], [-4.618, -1.539, 2.721], [-7.696, -10.775, 2.721], [-1.539, -4.618, 2.721], [-1.539, -1.539, 2.721], [-4.618, -10.775, 2.721], [-4.618, -7.696, 2.721], [-7.696, -7.696, 2.721], [-4.618, -3.079, 3.81], [-7.696, -12.314, 3.81], [-7.696, -9.236, 3.81], [-1.539, -3.079, 3.81], [-4.618, -12.314, 3.81], [-4.618, -9.236, 3.81], [-4.618, -6.157, 3.81], [-1.539, -6.157, 3.81], [-3.078, -6.171, 4.902], [-3.078, -3.081, 4.898], [-6.157, -12.309, 4.9], [-6.157, -6.173, 4.906], [-6.157, -3.081, 4.896], [-3.078, -12.308, 4.902], [-3.078, -9.222, 4.915], [-6.157, -9.218, 4.908], [-6.156, -10.766, 5.972], [-3.077, -10.78, 5.986], [-3.078, -4.627, 5.981], [-6.158, -4.624, 5.98], [-3.079, -7.675, 6.017], [-6.157, -1.545, 5.994], [-3.078, -1.545, 5.997], [-6.158, -7.685, 6.028], [-1.54, -4.632, 7.061], [-4.618, -4.632, 7.06], [-4.632, -10.716, 7.07], [-7.68, -10.716, 7.071], [-1.535, -1.554, 7.08], [-4.621, -1.554, 7.079], [-7.699, -7.715, 7.146], [-4.616, -7.716, 7.146], [-1.539, 0.005, 8.14], [-4.613, 0.005, 8.138], [-7.719, -9.24, 8.169], [-4.594, -9.241, 8.168], [-1.538, -3.096, 8.159], [-4.619, -3.097, 8.154], [-1.54, -6.133, 8.224], [-4.619, -6.133, 8.224], [-3.078, -9.435, 9.159], [-6.155, -12.234, 9.159], [-3.075, -12.072, 9.21], [-6.155, -3.365, 9.251], [-3.08, -3.325, 9.249], [-6.16, -5.854, 9.288], [-3.08, -5.872, 9.316], [-6.154, -9.154, 9.612], [-1.468, -1.544, 10.855], [-4.679, -1.552, 10.856], [-6.157, -11.483, 11.37], [-3.053, -10.737, 11.413], [-3.082, -7.641, 11.405], [-6.149, -6.948, 11.658], [-1.482, -4.621, 12.042], [-4.557, -4.655, 12.017], [-6.109, -9.381, 12.906], [-6.14, -2.246, 13.107], [-4.591, -12.127, 13.503], [-7.697, -12.133, 13.517], [-3.076, -2.42, 13.679], [-3.086, -9.583, 13.876], [-4.601, -7.161, 14.247], [-7.689, -7.166, 14.224], [-3.08, -4.906, 14.638], [-6.088, -4.22, 14.796], [-6.165, -1.191, 15.691], [-3.04, -0.466, 15.823], [-4.625, -10.442, 16.044], [-7.676, -10.446, 16.056], [-6.126, -7.974, 16.556], [-3.065, -2.994, 16.734], [-1.529, -5.59, 16.961], [-4.613, -5.59, 16.984], [-3.084, -8.176, 17.259], [-6.167, -3.201, 17.407], [-1.54, -0.794, 18.371], [-4.598, -0.783, 18.366], [-3.085, -10.784, 18.547], [-6.132, -9.944, 18.619], [-6.178, -6.699, 19.331], [-3.078, -6.16, 19.32], [-1.585, -3.792, 19.585], [-4.537, -3.791, 19.545], [-3.069, -1.552, 20.761], [-2.987, -8.715, 20.267], [-7.678, -11.259, 21.122], [-4.615, -11.262, 21.138]]}}], "notes_on_the_results": {"notes": ["the search could add or remove atoms at the chemical potentials given, as if from a reservoir, and the interface energy includes what that gained; had the two crystals been their only source, with pure elements left over, the same cells would give 2.15 J/m², or less if those elements reacted in turn"]}, "run_times": ["structure search with the learned potential PET-MAD (207 atoms): 879 s on 16 vCPUs (AMD EPYC).", "structure search with the learned potential PET-MAD (204 atoms): 859 s on 16 vCPUs (Intel Xeon).", "r²SCAN relaxation of a contact's cell in our DFT code (204 atoms): 335 s on 16 vCPUs (Intel Xeon).", "r²SCAN single point of a contact's cell in our DFT code (204 atoms): 110 s on 16 vCPUs (Intel Xeon).", "r²SCAN single point of the bulk semiconductor in our DFT code (2 atoms): 6 s on 16 vCPUs (Intel Xeon).", "r²SCAN single points of the bulk references in our DFT code, 5 runs (2 to 14 atoms): 6 to 67 s each on 8 vCPUs (AMD EPYC, Intel Xeon).", "r²SCAN single points of the bulk references in our DFT code (2 atoms): 4 s on 16 vCPUs (AMD EPYC)."]}